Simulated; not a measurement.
{"formula": "Ni5GaTe2", "space_group": "I4/mmm", "property": "magnetic moments under pressure", "method": {"name": "r²SCAN+rVV10, from cells of slightly less and more volume with the shape and atoms relaxed, at 0 K", "program": "dft", "known_error": "In our tests of r²SCAN on three strongly magnetic metals, the net moment's fall with pressure was within 12% of the measured one in two of them, but three times too small in YFe₂, and in 29 crystals whose d ln m/d ln V was 1 or more, another meta-GGA found no magnetic order in half, and typically differed by a factor of two in the rest."}, "notes": ["Its molecules, chains or layers are only weakly bound to one another, so the modulus, and any slope per GPa, is rough.", "The values leave out spin–orbit coupling."], "caution": "The crystal's structure or ground state is in some doubt; see the notes after the results.", "values": {"log_moment_slope_with_log_volume": 3.48, "hydrostatic_bulk_modulus_GPa": 45.3}, "structure": {"cell": {"a": 3.644, "c": 19.439}, "sites": [["Ni", "2a", 0, 0, 0], ["Ni", "8g", 0, 0.5, 0.086], ["Ga", "2b", 0, 0, 0.5], ["Te", "4e", 0, 0, 0.1725]], "relaxed_in": "r²SCAN+rVV10", "starting_structure": "a guess, made by putting other elements into another crystal's structure, and relaxing or resizing it with learned potentials"}, "ground_state": {"method": "r²SCAN+rVV10", "program": "dft", "energy_above_hull_meV_per_atom": 0, "magnetic_order": "antiferromagnetic", "kind_of_order_is_decided_in_this_method": false}, "notes_on_the_results": {"notes": ["With 2% less and more volume (steps of 0.02 in ln V), and the shape and atoms relaxed, in the same magnetic order, the pressure changes by +1.02 and −0.79 GPa, which is a bulk modulus of 45.3 GPa. Each 1% of volume changes a by 0.19% and c by 0.61%.", "The integral of the spin density's size, which is 0.15 μB per atom, changes by −7.09% when squeezed and by +6.82% when stretched, so d ln m/d ln V is 3.48.", "The remaining notes are on the crystal's structure and ground state.", "The magnetic order is undecided, since the lowest states are too close to rank with confidence. Only some starts reach its moments, and DFT often gives such a metal moments that the real one lacks, so this one's may not be real."]}, "run_times": {"this_property": ["r²SCAN+rVV10 relaxation in a fixed cell, 7 runs (8 atoms, 675 k-points, spin-polarised): from 18 s (1 step) to 40 s (4 steps) on 16 vCPUs (AMD EPYC), summing to 3.3 min."]}}